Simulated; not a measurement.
{"formula": "ZnO", "space_group": "I4cm", "property": "band gap under pressure", "method": {"name": "r²SCAN, from cells of slightly less and more volume with the shape and atoms relaxed, at 0 K", "program": "dft", "known_error": "In our tests of r²SCAN on nine mostly stiff crystals without moments, the gap's dE/d ln V was on average 1.0 eV from the measured one and its dE/dP 7 meV per GPa, though a soft crystal's error per GPa can be many times that."}, "notes": ["The remaining notes are on the crystal's structure and ground state.", "The gap of an oxide of Zn, Cd, In or tetravalent Sn in r²SCAN is often half the real one."], "caution": "The crystal's structure or ground state is in some doubt; see the notes after the results.", "structure": {"cell": {"a": 6.388, "c": 5.189}, "sites": [["Zn", "8c", 0.1506, 0.6506, 0], ["O", "8c", 0.1503, 0.6503, 0.3803]], "relaxed_in": "r²SCAN", "starting_structure": "a calculated one from the Alexandria database"}, "values": {"gap_slope_with_pressure_meV_per_GPa": 10.7, "gap_slope_with_log_volume_eV": -1.41, "least_direct_gap_slope_with_log_volume_eV": -1.41, "hydrostatic_bulk_modulus_GPa": 132}, "measured": ["Measured on ZnO (P63mc): bulk modulus 143 GPa.", "Measured on ZnO (wurtzite, P63mc): bulk modulus 142.56 GPa (single crystal, 298 K, adiabatic, Hill average, ultrasonic pulse).", "Measured on ZnO (wurtzite, P63mc): bulk modulus 139 GPa (low-temperature limit).", "Measured on ZnO (wurtzite, P63mc): pressure slope of the gap 25 meV/GPa (direct gap).", "Measured on ZnO (wurtzite, P63mc): pressure slope of the gap 23.6 meV/GPa (powder, A-exciton ground state, micron-size particles, optical absorption)."], "ground_state": {"method": "r²SCAN", "program": "dft", "energy_above_hull_meV_per_atom": 94, "band_gap_eV": 1.37, "magnetic_order": "none"}, "notes_on_the_results": {"notes": ["With 2% less and more volume (steps of 0.02 in ln V), and the shape and atoms relaxed, the pressure changes by +2.75 and −2.52 GPa, which is a bulk modulus of 132 GPa. Each 1% of volume changes a by 0.33% and c by 0.35%.", "The r²SCAN gap changes by +28 meV when squeezed and by −29 meV when stretched, so dE/d ln V is −1.41 eV and dE/dP is 10.7 meV per GPa.", "The gap stays direct, so the least direct gap has nearly the same slope.", "The remaining notes are on the crystal's structure and ground state.", "The crystal lies 94 meV per atom above another structure of this formula, a measured one (COD 2300450) in space group P6_3mc."]}, "run_times": {"this_property": ["r²SCAN relaxation in a fixed cell, 5 runs (8 atoms, 7×7×7 k-mesh): from 9 s (1 step) to 23 s (2 steps) on 4 vCPUs (Intel Xeon), summing to 81 s.", "r²SCAN single point with band energies, 3 runs (8 atoms, 96 k-points, bands at 36 k-points): 10 to 14 s each on 4 vCPUs (Intel Xeon), summing to 38 s.", "Together these used 7.9 vCPU-minutes."]}}